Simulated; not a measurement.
{"subject": "A step of wet etching: the Si–O bond of Si(OH)₃–OPO(OH)₂, attacked in water by OH⁻, with 3 further water molecules", "context": "The cluster is a free molecule that stands for one site of phosphosilicate glass, with no lattice to hold it. The etchant is met in TMAH, KOH and ammonia baths. Clusters and etchants are crossed systematically, so this needn't be a workable etch, and one step's rate isn't a film's etch rate.", "cluster_smiles": "O=P(O)(O)[O:2][Si:1](O)(O)O", "etchant_smiles": "[OH-:3]", "numbered_atoms": "1 is the centre, 2 leaves it, and 3 or an atom like it attacks. Protons on N, O, S and halogens are free to move, so the names are of the starting forms.", "total_charge": -1, "method": {"search": "A learned potential (OrbMol-v2), with a correction for the solvent that we fitted to DFT, searched at random for the complexes, intermediates and saddles, with protons passing directly or by way of the other molecules. It kept only paths on which the named etchant breaks the named bond, though a water may bind the centre too, and which leave the cluster's other bonds whole. So an attack by another of the molecules, on another bond or on a capping group may be faster. Most of that search ran on a quicker network that we taught to copy the potential, which then refined the lowest. All structures are closed shells, so no path by way of radicals, or of the solid's own electrons and holes, was searched.", "structures_and_vibrations": "B3LYP-D4 in PySCF, in a C-PCM continuum of water with SMD's radii (but at least 2 Å for metals), then converged the lowest candidates, followed each saddle downhill to both its ends by relaxations in short steps, and gave the vibrations, by differences of its forces. Its basis is def2-SVP on H to F, and def2-TZVP on heavier atoms without the main groups' f functions, with diffuse functions on N, chalcogens and halogens. Every structure, vibration and energy here is from DFT or beyond. ", "energies": "Final energies are single points by PySCF, in the def2-TZVPD basis with density fitting, in SMD's continuum of water at 25 °C, with SMD18's radii for Br and I and at least 2 Å for each metal. Elements past Kr have def2's scalar-relativistic core potentials, and there is no other relativity, no spin–orbit coupling and no counterpoise correction. The second continuum is C-PCM, with 1.2 times the van der Waals radii (1.32 Å for H, and at least 2.4 Å for metals) and no surface tensions. The values in a vacuum are on the same structures. There most ions with two or more negative charges don't bind their last electrons, which only the basis holds in. CCSD(T) is a composite estimate of its basis limit in a vacuum, with ωB97M-V's solvation energy added: Hartree–Fock in quadruple zeta, MP2's correlation extrapolated from triple and quadruple zeta (both by PySCF), and Psi4's DLPNO-CCSD(T) less its local MP2 in triple zeta, with its normal cut-offs, but for a tight one on pairs and looser ones on triples. The bases are jun-cc-pV(n+d)Z for H, B to F and Al to Cl, cc-pwCVnZ for the d block, and aug-cc-pwCVnZ less its highest diffuse shell for the heavier p block, with core potentials from Cu on. The d block's outer cores and the heavier p block's d shells are correlated, and other cores are frozen. On 14 small reactions of ours, the local approximation was 0.014 eV (0.6% of their mean size) from canonical CCSD(T) on average, and at most 0.04 eV (3%), and bound every complex a little too weakly. ωB97M-V was repeated in def2-QZVPPD, as a check of the basis. Psi4 repeated ωB97M-V as a second code, with PCMSolver's IEF-PCM on the same spheres, in the median of five tilings. It began from PySCF's orbitals in a small basis, and took from PySCF SMD's surface tensions and any core potentials' integrals.", "charges_and_bond_orders": "Charges, Wiberg's bond orders (both in intrinsic atomic orbitals) and frontier levels are ωB97M-V's in SMD. Atoms are numbered by their lines in that point's own structure, and angles are in degrees.", "free_energies": "A free energy adds to each method's energy the zero-point and thermal terms of a rigid rotor and harmonic oscillator, with Grimme's free-rotor entropy for soft modes, at 1 mol/L. Each state is the lowest arrangement that was found for it, with no symmetry number or entropy of conformers, so values are for one bond. Changes of conformer and of hydrogen bonds, the moves of protons away from an intermediate's centre or within the reactants' and products' complexes, and a metal's uptake of water are all taken to be fast.", "barriers_and_rates": "The barrier is the largest rise in free energy along the path, from the separate reactants, their complex, or any intermediate that is reached before that rise's top. B3LYP-D4, with estimated thermal terms, judges which minima off the path are so reached. But where such a minimum seemed deep enough to raise the barrier, and its way in lay within about 30 kJ/mol of that top, ωB97M-V at 25 °C settles it for all methods. Every method's barrier is along the path that is lowest by ωB97M-V, which needn't be its own lowest. Rates are Eyring's, with no tunnelling or recrossing. The continuum is that of pure water at 25 °C at every temperature, which is a rough stand-in for a hot or concentrated bath, and its own entropy is counted in the energy. Bringing molecules together costs a gas's entropy here, so a barrier from the separate reactants probably grows too fast with temperature, by roughly 15 kJ/mol in 100 K, and these rates give no reliable activation energy."}, "known_errors": "These calculations missed their check against measurements, in every method. On 31 measured rates of molecules in water, ωB97M-V's barriers are 13 kJ/mol (17%) off on average, which is over a hundredfold in rate. It orders 49 of 53 clearly different pairs of molecules' rates rightly, but its differences are about as far off as the measured ones are large. Against 19 etch rates of Si, Ge and their compounds, each taken as one site's barrier, it's 27 kJ/mol (30%) off, and orders only 16 of 21 clear pairs rightly, so it doesn't predict selectivities. Its 22 activation energies are 30 kJ/mol (51%) too low on average. No molecule tested an oxidation, fluoride's attack on Si, or any bond of Si or Ge but Si–O, and nothing tested HfO₂, ZrO₂, a low-k film or any III–V compound but AlN. For Si–O bonds, ωB97M-V's barriers are 13 kJ/mol (19%) too high on average for four methylsiloxanes with H₃O⁺ and OH⁻, but 30 (30%) too low against six etch rates of silica. Water's own path also runs in such a bath, so a barrier above water's doesn't mean that this etchant slows the step. In our own tests, three new searches in place of the one, with an earlier and less thorough way of following them up, moved 102 barriers by 4 kJ/mol (6%) on average, 13 of them by over 10, and by at most 26. Converging and vibrating the structures again in a triple-zeta basis on every atom moved 21 smaller cases' barriers by 1.2 kJ/mol (1.4%) on average, and by at most 4. The forces leave out the grid's response. Adding it, on a finer grid, moved 34 structures' free energies by 0.3 kJ/mol on average (0.4% of a typical barrier), and by at most 3.", "separate_reactants": {"about": "The zero of every level is the cluster alone at 1 mol/L, and the etchant together with its waters at 1 mol/L, each in the continuum.", "cluster": {"centre": "Si6", "centre's_charge": 1.98, "centre's_neighbours": [{"atoms": "Si6–O5", "group": "O(P), which leaves", "length_ang": 1.662, "bond_order": 0.63, "charge": -0.98, "hydrogen_bonds_accepted": 0}, {"atoms": "Si6–O7", "group": "OH", "length_ang": 1.619, "bond_order": 0.78, "charge": -0.9, "hydrogen_bonds_accepted": 0, "angle_from_the_leaving_atom": 111}, {"atoms": "Si6–O8", "group": "OH", "length_ang": 1.632, "bond_order": 0.75, "charge": -0.9, "hydrogen_bonds_accepted": 1, "angle_from_the_leaving_atom": 101}, {"atoms": "Si6–O9", "group": "OH", "length_ang": 1.617, "bond_order": 0.79, "charge": -0.9, "hydrogen_bonds_accepted": 0, "angle_from_the_leaving_atom": 110}], "highest_filled_eV": -11.441, "lowest_empty_eV": 0.511}, "etchant_with_its_waters": {"molecules": "OH⁻ + 3 H₂O", "highest_filled_eV": -9.85}}, "mechanism": "associative: the centre takes a new group, and the bond breaks afterwards", "lowest_path_found": [{"point": "the reactants' complex", "molecules": "SiH₄PO₇⁻ + 4 H₂O", "free_energy_at_25_C_kJ_per_mol": {"ωB97M-V": -94.9, "PBE0-D3(BJ)": -98.1, "r²SCAN-D4": -99.2, "LC-ωPBE-D3(BJ)": -89.9, "ωB97M-V in C-PCM": -97.8}, "energy_without_thermal_terms_by_ωB97M-V_kJ_per_mol": -179.8, "centre": "Si6", "centre's_charge": 1.94, "centre's_neighbours": [{"atoms": "Si6–O5", "group": "O(P), which leaves", "length_ang": 1.65, "bond_order": 0.67, "charge": -1.0, "hydrogen_bonds_accepted": 0}, {"atoms": "Si6–O7", "group": "OH", "length_ang": 1.627, "bond_order": 0.77, "charge": -0.95, "hydrogen_bonds_accepted": 0, "angle_from_the_leaving_atom": 108}, {"atoms": "Si6–O8", "group": "OH", "length_ang": 1.634, "bond_order": 0.76, "charge": -0.94, "hydrogen_bonds_accepted": 0, "angle_from_the_leaving_atom": 109}, {"atoms": "Si6–O9", "group": "OH", "length_ang": 1.623, "bond_order": 0.79, "charge": -0.94, "hydrogen_bonds_accepted": 0, "angle_from_the_leaving_atom": 111}]}, {"point": "saddle 1", "what": "Between the two ends of its descents, Si6–O13 forms and H15 moves from O13 to O4.", "unstable_mode_per_cm": "632i", "that_mode_mostly_changes": ["O13–H15", "O4–H15"], "free_energy_at_25_C_kJ_per_mol": {"ωB97M-V": -45.3, "PBE0-D3(BJ)": -49.3, "r²SCAN-D4": -54.9, "LC-ωPBE-D3(BJ)": -44.7, "ωB97M-V in C-PCM": -52.7}, "energy_without_thermal_terms_by_ωB97M-V_kJ_per_mol": -124.4, "centre": "Si6", "centre's_charge": 1.88, "centre's_neighbours": [{"atoms": "Si6–O5", "group": "O(P), which leaves", "length_ang": 1.707, "bond_order": 0.59, "charge": -0.99, "hydrogen_bonds_accepted": 0}, {"atoms": "Si6–O7", "group": "OH", "length_ang": 1.673, "bond_order": 0.71, "charge": -0.92, "hydrogen_bonds_accepted": 0, "angle_from_the_leaving_atom": 114}, {"atoms": "Si6–O8", "group": "OH", "length_ang": 1.674, "bond_order": 0.7, "charge": -0.92, "hydrogen_bonds_accepted": 0, "angle_from_the_leaving_atom": 119}, {"atoms": "Si6–O9", "group": "OH", "length_ang": 1.74, "bond_order": 0.58, "charge": -0.9, "hydrogen_bonds_accepted": 1, "angle_from_the_leaving_atom": 92}, {"atoms": "Si6–O13", "group": "OH", "length_ang": 1.862, "bond_order": 0.46, "charge": -0.82, "hydrogen_bonds_accepted": 1, "angle_from_the_leaving_atom": 89}], "other_changing_bonds": [{"atoms": "O4–H15", "length_ang": 1.157, "bond_order": 0.47}, {"atoms": "O13–H15", "length_ang": 1.265, "bond_order": 0.36}]}, {"point": "intermediate 1", "what": "an adduct", "molecules": "SiH₆PO₈⁻ + 3 H₂O", "free_energy_at_25_C_kJ_per_mol": {"ωB97M-V": -56.0, "PBE0-D3(BJ)": -52.2, "r²SCAN-D4": -57.1, "LC-ωPBE-D3(BJ)": -50.8, "ωB97M-V in C-PCM": -60.9}, "energy_without_thermal_terms_by_ωB97M-V_kJ_per_mol": -146.8, "centre": "Si6", "centre's_charge": 1.87, "centre's_neighbours": [{"atoms": "Si6–O5", "group": "O(P), which leaves", "length_ang": 1.842, "bond_order": 0.45, "charge": -0.99, "hydrogen_bonds_accepted": 0}, {"atoms": "Si6–O7", "group": "OH", "length_ang": 1.689, "bond_order": 0.66, "charge": -0.89, "hydrogen_bonds_accepted": 1, "angle_from_the_leaving_atom": 85}, {"atoms": "Si6–O8", "group": "OH", "length_ang": 1.736, "bond_order": 0.61, "charge": -0.96, "hydrogen_bonds_accepted": 0, "angle_from_the_leaving_atom": 177}, {"atoms": "Si6–O9", "group": "OH", "length_ang": 1.666, "bond_order": 0.73, "charge": -0.94, "hydrogen_bonds_accepted": 0, "angle_from_the_leaving_atom": 89}, {"atoms": "Si6–O13", "group": "OH", "length_ang": 1.712, "bond_order": 0.61, "charge": -0.86, "hydrogen_bonds_accepted": 2, "angle_from_the_leaving_atom": 87}]}, {"point": "saddle 2", "what": "Between the two ends of its descents, Si6–O5 breaks.", "unstable_mode_per_cm": "141i", "that_mode_mostly_changes": ["O5–Si6"], "free_energy_at_25_C_kJ_per_mol": {"ωB97M-V": -53.6, "PBE0-D3(BJ)": -48.4, "r²SCAN-D4": -52.7, "LC-ωPBE-D3(BJ)": -46.2, "ωB97M-V in C-PCM": -58.8}, "energy_without_thermal_terms_by_ωB97M-V_kJ_per_mol": -136.9, "centre": "Si6", "centre's_charge": 1.89, "centre's_neighbours": [{"atoms": "Si6–O5", "group": "O(P), which leaves", "length_ang": 2.208, "bond_order": 0.25, "charge": -1.04, "hydrogen_bonds_accepted": 0}, {"atoms": "Si6–O7", "group": "OH", "length_ang": 1.668, "bond_order": 0.69, "charge": -0.9, "hydrogen_bonds_accepted": 1, "angle_from_the_leaving_atom": 79}, {"atoms": "Si6–O8", "group": "OH", "length_ang": 1.684, "bond_order": 0.66, "charge": -0.95, "hydrogen_bonds_accepted": 0, "angle_from_the_leaving_atom": 175}, {"atoms": "Si6–O9", "group": "OH", "length_ang": 1.639, "bond_order": 0.77, "charge": -0.93, "hydrogen_bonds_accepted": 0, "angle_from_the_leaving_atom": 85}, {"atoms": "Si6–O13", "group": "OH", "length_ang": 1.672, "bond_order": 0.67, "charge": -0.88, "hydrogen_bonds_accepted": 1, "angle_from_the_leaving_atom": 82}]}, {"point": "the products' complex", "molecules": "H₂PO₄⁻ + SiH₄O₄ + 3 H₂O", "free_energy_at_25_C_kJ_per_mol": {"ωB97M-V": -86.2, "PBE0-D3(BJ)": -90.5, "r²SCAN-D4": -92.5, "LC-ωPBE-D3(BJ)": -81.3, "ωB97M-V in C-PCM": -87.2}, "energy_without_thermal_terms_by_ωB97M-V_kJ_per_mol": -172.9, "centre": "Si6", "centre's_charge": 1.94, "centre's_neighbours": [{"atoms": "Si6–O5", "group": "O(P), which leaves", "length_ang": 3.468, "bond_order": 0, "charge": -1.05, "hydrogen_bonds_accepted": 2}, {"atoms": "Si6–O7", "group": "OH", "length_ang": 1.634, "bond_order": 0.76, "charge": -0.91, "hydrogen_bonds_accepted": 0}, {"atoms": "Si6–O8", "group": "OH", "length_ang": 1.647, "bond_order": 0.72, "charge": -0.91, "hydrogen_bonds_accepted": 1}, {"atoms": "Si6–O9", "group": "OH", "length_ang": 1.626, "bond_order": 0.78, "charge": -0.94, "hydrogen_bonds_accepted": 0}, {"atoms": "Si6–O13", "group": "OH", "length_ang": 1.641, "bond_order": 0.73, "charge": -0.92, "hydrogen_bonds_accepted": 1}]}], "barrier": {"at_25_C_kJ_per_mol": {"ωB97M-V": 49.6, "PBE0-D3(BJ)": 49.7, "r²SCAN-D4": 46.5, "LC-ωPBE-D3(BJ)": 45.2, "ωB97M-V in C-PCM": 45.1}, "range_over_the_methods_kJ_per_mol": 4.6, "that_range_as_percent_of_ωB97M-V's_barrier": 9, "by_ωB97M-V_it_runs": "from the reactants' complex to saddle 1", "its_parts_by_ωB97M-V_kJ_per_mol": {"energy_in_a_vacuum": 2.5, "the_continuum": 52.8, "zero_point_energy": -9.0, "thermal_enthalpy": -2.9, "minus_T_times_entropy": 6.2}, "the_same_rise_by_the_structures'_B3LYP-D4_kJ_per_mol": 69.0, "the_same_rise_in_repeats_kJ_per_mol": {"ωB97M-V/def2-QZVPPD": 53.1, "ωB97M-V by Psi4": 49.5}}, "rates": [{"celsius": 25, "barrier_by_ωB97M-V_kJ_per_mol": 49.6, "log10_of_the_rate_per_second_with_1_mol_per_L_of_etchant": {"ωB97M-V": 4.1, "PBE0-D3(BJ)": 4.1, "r²SCAN-D4": 4.6, "LC-ωPBE-D3(BJ)": 4.9, "ωB97M-V in C-PCM": 4.9}, "log10_of_the_dilute_rate_constant_from_the_separate_reactants_by_ωB97M-V_L_per_mol_s": "so high that the reactants' meeting would limit it"}, {"celsius": 80, "barrier_by_ωB97M-V_kJ_per_mol": 50.7, "log10_of_the_rate_per_second_with_1_mol_per_L_of_etchant": {"ωB97M-V": 5.4, "PBE0-D3(BJ)": 5.5, "r²SCAN-D4": 5.9, "LC-ωPBE-D3(BJ)": 6.0, "ωB97M-V in C-PCM": 6.0}}], "net_reaction": {"about": "That bond's reaction with the neutral reagent, between separate molecules in the continuum with no explicit water, each at 1 mol/L but for water, which is pure. Against eight measured equilibria, ωB97M-V's net reactions are 28 kJ/mol (109%) too favourable for the four in which HF replaces a borate's OH, and 6 (47%) off on average for the rest.", "smiles": "O + O=P(O)(O)O[Si](O)(O)O >> O=P(O)(O)O + O[Si](O)(O)O", "free_energy_at_25_C_kJ_per_mol": {"ωB97M-V": -7.4, "PBE0-D3(BJ)": -7.0, "r²SCAN-D4": -8.4, "LC-ωPBE-D3(BJ)": -5.6, "CCSD(T)": -5.8, "ωB97M-V in C-PCM": -5.6}, "energy_without_thermal_terms_by_ωB97M-V_kJ_per_mol": 11.2}, "other_saddles_or_held_points": {"about": "These are the structures' own B3LYP-D4 energies, with no thermal terms, above the reactants' complex. None is on the paths above.", "list": [{"between": ["the reactants' complex", "an adduct"], "is_a_saddle": true, "energy_kJ_per_mol": 62.1, "changing_bonds_ang": ["Si–O 2.21"]}]}, "starts_in_the_search": 10380, "series": ["Si(OH)₃ bound to a glass's dopant through O, in which what changes is the group that leaves", "Si(OH)₃–OPO(OH)₂ with each etchant"], "structures_ang": {"the separate cluster": ["O -0.582 2.115 -0.240", "P 0.172 1.199 -1.285", "O 1.062 1.993 -2.139", "O -0.923 0.339 -2.044", "O 0.894 0.078 -0.455", "Si 0.481 -0.945 0.788", "O 0.092 -2.417 0.239", "O -0.746 -0.121 1.479", "O 1.769 -1.212 1.728", "H -0.997 1.615 0.496", "H -1.496 0.835 -2.657", "H -0.673 -2.530 -0.346", "H -1.244 -0.471 2.234", "H 2.190 -0.479 2.203"], "the reactants' complex": ["O -1.526 -1.577 -0.610", "P 0.052 -1.668 -0.869", "O 0.396 -1.177 -2.248", "O 0.472 -3.055 -0.484", "O 0.683 -0.614 0.156", "Si 0.503 0.168 1.598", "O 1.591 1.378 1.638", "O -1.035 0.706 1.720", "O 0.841 -0.818 2.842", "O -2.171 1.045 -0.750", "O -0.027 1.481 -2.357", "O 1.349 2.985 -0.505", "O 0.654 -3.415 2.193", "H -0.083 1.796 -3.272", "H -1.899 -0.665 -0.741", "H 1.529 2.030 0.887", "H -1.507 0.947 0.887", "H 0.777 -1.800 2.673", "H -3.019 1.440 -1.001", "H 0.188 0.508 -2.407", "H 1.475 -3.894 2.383", "H 0.771 3.744 -0.330", "H 0.876 2.459 -1.196", "H -1.499 1.353 -1.410", "H 0.609 -3.357 1.201"], "saddle 1": ["O -0.417 1.990 -1.922", "P 0.585 1.421 -0.973", "O 1.426 0.247 -1.612", "O 1.623 2.430 -0.428", "O -0.139 0.804 0.283", "Si 0.238 0.423 1.903", "O -0.606 1.323 3.034", "O 1.476 -0.657 2.226", "O -0.941 -0.855 1.952", "O -0.103 -1.695 -2.335", "O -2.082 0.113 -3.021", "O -0.800 -2.788 0.069", "O 1.552 1.741 1.871", "H 0.855 -0.546 -1.926", "H 1.715 2.197 0.701", "H -0.186 2.171 3.238", "H 1.169 -1.561 2.382", "H -1.859 -0.548 1.938", "H -0.885 -1.169 -2.630", "H -2.157 0.273 -3.974", "H -1.524 0.854 -2.676", "H -0.373 -2.112 -1.476", "H -0.132 -3.418 0.380", "H 2.404 1.444 2.225", "H -0.837 -2.083 0.771"], "intermediate 1": ["O -0.906 -0.749 -1.935", "P 0.613 -0.983 -1.511", "O 1.486 0.063 -2.312", "O 1.040 -2.367 -1.863", "O 0.717 -0.624 -0.029", "Si -0.213 0.031 1.421", "O 1.029 1.171 1.513", "O -1.016 0.722 2.796", "O -0.167 -1.487 2.107", "O 0.815 -3.675 0.602", "O 1.538 2.298 -0.980", "O -1.175 2.778 -1.210", "O -1.482 0.410 0.336", "H 1.536 0.970 -1.845", "H -1.383 -0.282 -1.193", "H 0.914 1.778 2.259", "H -1.562 0.094 3.286", "H 0.193 -2.210 1.548", "H 0.899 -3.320 -0.314", "H 0.621 2.621 -1.147", "H 1.478 1.941 -0.061", "H -1.499 2.571 -2.100", "H -1.330 1.959 -0.692", "H 0.151 -4.379 0.536", "H -2.300 0.668 0.786"], "saddle 2": ["O -1.282 -0.392 -2.037", "P 0.017 -1.213 -1.583", "O 1.198 -0.677 -2.505", "O -0.167 -2.669 -1.888", "O 0.293 -0.847 -0.139", "Si -0.797 0.180 1.484", "O 0.778 0.573 1.868", "O -1.568 1.093 2.671", "O -1.346 -1.314 1.874", "O -0.929 -3.708 0.534", "O 1.692 1.889 -2.182", "O 1.506 2.849 0.376", "O -1.484 0.982 0.188", "H 1.395 0.303 -2.370", "H -1.526 0.246 -1.309", "H 1.407 0.038 1.357", "H -1.391 0.834 3.585", "H -1.091 -2.101 1.337", "H -0.631 -3.433 -0.370", "H 1.033 2.399 -2.678", "H 1.623 2.220 -1.249", "H 1.284 2.119 0.995", "H 2.345 3.210 0.700", "H -0.180 -4.195 0.907", "H -2.178 1.613 0.434"], "the products' complex": ["O -2.200 0.601 0.565", "P -2.149 0.732 -1.036", "O -1.371 2.099 -1.333", "O -3.552 0.896 -1.513", "O -1.333 -0.425 -1.587", "Si 1.062 -1.240 0.785", "O 2.619 -1.303 1.276", "O 0.178 -0.168 1.671", "O 0.354 -2.697 0.931", "O 1.300 2.022 -0.988", "O -1.843 -2.893 -0.600", "O 1.154 2.312 1.744", "O 1.156 -0.735 -0.773", "H -0.381 2.069 -1.224", "H -1.351 0.306 0.987", "H 2.816 -1.530 2.197", "H 0.561 0.750 1.777", "H -0.475 -2.858 0.401", "H 1.874 2.434 -1.651", "H -1.753 -3.549 -1.307", "H -1.747 -2.011 -1.046", "H 2.024 2.386 2.165", "H 1.327 2.373 0.775", "H 1.479 1.054 -1.020", "H 0.251 -0.625 -1.195"]}, "run_times": ["search by a learned potential (OrbMol-v2) plus a model of solvation (25 atoms): 755 s on 32 vCPUs (AMD EPYC).", "convergence of saddles, with the descents to their ends, by B3LYP-D4 in C-PCM water, in PySCF, 4 runs (25 atoms): 557 to 879 s each on 8 vCPUs (AMD EPYC).", "relaxation of the lowest candidates by B3LYP-D4 in C-PCM water, in PySCF, 4 runs (14 to 25 atoms): 173 to 492 s each on 8 vCPUs (AMD EPYC, Intel Xeon).", "vibrations by B3LYP-D4 in C-PCM water, in PySCF, 6 runs (14 to 25 atoms): 196 to 983 s each on 16 vCPUs (AMD EPYC, Intel Xeon).", "search by a learned potential (OrbMol-v2) plus a model of solvation, 2 runs (11 to 14 atoms): 189 to 298 s each on 16 vCPUs (AMD EPYC).", "relaxation of the lowest candidates by B3LYP-D4 in C-PCM water, in PySCF, 4 runs (3 to 11 atoms): 17 to 108 s each on 4 vCPUs (AMD EPYC).", "vibrations by B3LYP-D4 in C-PCM water, in PySCF, 4 runs (3 to 11 atoms): 7 to 101 s each on 4 vCPUs (AMD EPYC).", "search by a learned potential (OrbMol-v2) plus a model of solvation, 3 runs (3 to 9 atoms): 10 to 208 s each on 4 vCPUs (AMD EPYC).", "def2-TZVPD single points in PySCF, in four functionals in SMD water, and in ωB97M-V also in C-PCM and a vacuum, 10 runs (3 to 25 atoms): 18 to 1,582 s each on 4 vCPUs (AMD EPYC, Intel Xeon).", "ωB97M-V/def2-QZVPPD single point in SMD water, in PySCF, 5 runs (25 atoms): 241 to 319 s each on 16 vCPUs (AMD EPYC, Intel Xeon).", "ωB97M-V/def2-QZVPPD single point in SMD water, in PySCF, 2 runs (11 to 14 atoms): 61 to 172 s each on 4 vCPUs (AMD EPYC, Intel Xeon)."]}